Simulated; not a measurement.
{"formula": "TmZn", "space_group": "Pm-3m", "property": "relaxed structure and ground state", "method": {"name": "optB86b-vdW", "program": "VASP 6.6.1", "in_general": "The crystal is relaxed with density functional theory in VASP, a plane-wave PAW code, using optB86b-vdW, a nonlocal van der Waals functional, with spin. DFT starts from a learned potential's guess (PET-MAD or PET-OMat) where that lies near the starting structure, and from the starting structure too where the guess goes far. A few collinear magnetic orders are tried wherever a moment survives, and the relaxation keeps the starting symmetry unless such an order lowers it. All this is at 0 K, for perfectly ordered crystals, without zero-point energy, spin–orbit coupling or a Hubbard U. VASP gives the energies, forces and stresses, and our own optimiser moves the atoms and the cell, with the stress corrected for the finite cutoff.", "caveats": ["Holding 4f in the core can leave false steps in formation energy against La and Lu, which keep it in the valence. We haven't measured them in optB86b-vdW. A frozen 4f shell overstates the lanthanides' contraction. In our r²SCAN tests against measured cells, insulators' volumes were typically 2% too large with Pr or Nd and 1 to 2% too small with Dy to Tm, against 0.5% too large with Y, La or Lu.", "Our PAW files hold the 4f electrons of Tm in the core, as those of a trivalent ion, so its 4f moments and levels are left out unless a method treats that shell by name."]}, "notes": ["Tm is calculated as trivalent, with its 4f electrons held in the core, so their moment and levels are left out.", "Holding 4f in the core can leave false steps in formation energy against La and Lu, which keep it in the valence. We haven't measured them in optB86b-vdW. A frozen 4f shell overstates the lanthanides' contraction. In our r²SCAN tests against measured cells, insulators' volumes were typically 2% too large with Pr or Nd and 1 to 2% too small with Dy to Tm, against 0.5% too large with Y, La or Lu."], "values": {"volume_Å3_per_atom": 21.13, "density_g_per_cm3": 9.21, "formation_energy_eV_per_atom": -0.373, "band_gap_eV": 0.0, "magnetic_order_without_4f_moments": "none"}, "structure": {"cell": {"a": 3.483}, "sites": [["Tm", "1a", 0, 0, 0], ["Zn", "1b", 0.5, 0.5, 0.5]], "relaxed_in": "optB86b-vdW", "starting_structure": "a measured one from the Crystallography Open Database", "before_relaxation": {"space_group": "Pm-3m", "cell": {"a": 3.514}, "sites": [["Tm", "1a", 0, 0, 0], ["Zn", "1b", 0.5, 0.5, 0.5]]}}, "measured": ["Measured at an unlisted temperature: a = 3.514 Å (Sov. J. Contemp. Phys. 25, 24, 1990; COD 1539463). The relaxed volume is 2.6% smaller."], "notes_on_the_results": {"notes": ["Relaxed TmZn: space group Pm-3m, 2 atoms in the primitive cell, 21.13 Å³ per atom, 9.21 g/cm³", "Neighbours: Tm has 8 Zn at 3.02 Å and 6 Tm at 3.48 Å. Zn has 8 Tm at 3.02 Å [cube]. The shortest Zn–Zn distance is 3.48 Å.", "Formation energy: −0.373 eV per atom, from hcp Tm (space group P6_3/mmc) and hcp Zn (space group P6_3/mmc).", "Magnetism: no moments. No lower state came from starting with parallel or opposed spins. The first, coarse run had moments, which died in the relaxation. Tm's 4f moment is left out, since its 4f electrons are held in the core.", "Band gap (optB86b-vdW): none, so it is a metal. The density of states at the Fermi level, averaged over about 0.1 eV, is 1.11 per eV per atom."]}, "run_times": {"this_calculation": ["The learned potential PET-OMat, first guess at the structure, which DFT may not use (2 atoms): 7 s on 4 vCPUs (Intel Xeon).", "VASP, optB86b-vdW single point, 7 runs (light settings): from 10 s (2 atoms, 5×5×5 k-mesh, spin-polarised) to 48 s (4 atoms, 512 k-points, spin-polarised) on 16 vCPUs, summing to 2.5 min.", "The learned potential PET-OMat, finite-difference Hessian to precondition DFT's relaxation, 3 runs (2 atoms): 8 to 9 s each on 4 vCPUs (Intel Xeon), summing to 25 s.", "VASP, optB86b-vdW relaxation, 3 runs (2 atoms): from 45 s (1,024 k-points, spin-polarised, 4 steps) to 52 s (1,024 k-points, spin-polarised, 3 steps) on 16 vCPUs, summing to 2.4 min.", "VASP, optB86b-vdW single point with band energies (2 atoms, 11×11×11 k-mesh, bands at 118 k-points): 25 s on 16 vCPUs (AMD EPYC).", "Together these used 88 vCPU-minutes."]}}